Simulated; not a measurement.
{"formula": "Pb2Bi2O7", "space_group": "Cm", "property": "relaxed structure and formation energy", "method": {"name": "r²SCAN", "program": "dft", "known_error": "On oxides and halides in our tests, it missed measured formation enthalpies by 0.07 eV per atom and volumes by 1% on average. Its competing phases and elements may have used any of our builds. Put on one zero, their energies agreed within 0.13 meV per atom in nine of ten, but about one magnetic run in fifty ended in another state."}, "notes": ["A learned potential took the relaxation's first steps, and DFT finished it. No distortion of lower symmetry was looked for, except any that an order of spins or orbitals brings, so the crystal may be unstable against one.", "The values with spin–orbit coupling rest on a further run, with no atom moved. All the others leave it out. In our tests on four compounds of Pb, formation energies lay 0.12 eV per atom below measured enthalpies on average without the coupling, and 0.03 below with it.", "The hull is built from a list of measured and predicted phases of these elements, in the same method. Most of those were relaxed by a learned potential and then loosely by DFT, which in a few left the potential's cell as it was.", "Without spin–orbit coupling, which lowers free atoms of Tl, Pb, Bi and Po, the cohesive energy is too high.", "A label such as Pb1 counts that element's sites, in the structure's order.", "The formation energy is relative to fcc Pb, rhombohedral Bi and O₂ molecules.", "The gap in r²SCAN is typically 20 to 30% too narrow, by our tests."], "values": {"formation_energy_eV_per_atom": -1.065, "energy_above_hull_meV_per_atom": 65, "cohesive_energy_eV_per_atom": 3.8, "band_gap_eV": 1.15, "gap_is_direct": true, "least_direct_gap_eV": 1.15, "density_g_per_cm3": 9.74, "volume_Å3_per_atom": 14.64, "magnetic_order": "none", "formation_energy_with_spin_orbit_eV_per_atom": -0.935, "band_gap_with_spin_orbit_eV": 1.11, "least_direct_gap_with_spin_orbit_eV": 1.11, "dimensions_of_bonding": 3, "is_polar": true, "nearest_neighbours_Å": {"Pb–O": 2.13, "Bi–O": 2.18}, "neighbours": {"Pb1": "7 O (6 at 2.17 to 2.28 and 1 at 2.72 Å)", "Pb2": "6 O at 2.13 to 2.37 Å [1 more O at 3.02 Å]", "Bi": "7 O (3 at 2.18 to 2.25 and 4 at 2.55 to 2.80 Å)", "O1": "2 Bi at 2.18 Å and 1 Pb at 2.19 Å", "O2": "2 Pb at 2.16 and 2.72 Å and 2 Bi at 2.22 Å", "O3": "2 Pb at 2.14 and 2.17 Å (155° apart) and 2 Bi at 2.80 Å", "O4": "2 Pb at 2.13 and 2.28 Å (106° apart) and 2 Bi at 2.55 and 2.65 Å", "O5": "2 Pb at 2.20 and 2.37 Å and 2 Bi at 2.25 and 2.57 Å"}, "shortest_distances_of_other_pairs_Å": {"Bi–Bi": 3.5, "Pb–Pb": 3.54, "Pb–Bi": 3.73}, "lowest_mixture_of_other_formulas": [{"formula": "Bi4O7", "space_group": "P-1", "share_of_atoms": 0.5, "formation_energy_eV_per_atom": -1.197, "structure_is_from": "the Materials Project"}, {"formula": "PbO2", "space_group": "P4_2/mnm", "share_of_atoms": 0.341, "formation_energy_eV_per_atom": -0.964, "structure_is_from": "the Materials Project"}, {"formula": "Pb3O4", "space_group": "P4_2/mbc", "share_of_atoms": 0.159, "formation_energy_eV_per_atom": -1.166, "structure_is_from": "the Materials Project"}], "energy_above_that_mixture_meV_per_atom": 48}, "structure": {"cell": {"a": 8.325, "b": 7.065, "c": 5.481, "beta": 92.41}, "sites": [["Pb", "2a", 0, 0, 0], ["Pb", "2a", 0.4949, 0, 0.9699], ["Bi", "4b", 0.231, 0.2477, 0.5052], ["O", "2a", 0.2001, 0, 0.2718], ["O", "2a", 0.2747, 0, 0.7472], ["O", "2a", 0.7455, 0, 0.8985], ["O", "4b", 0.4808, 0.2287, 0.2224], ["O", "4b", 0.5086, 0.2741, 0.724]], "relaxed_in": "r²SCAN", "before_relaxation": {"source": "a calculated one from the Alexandria database", "space_group": "Cm", "cell": {"a": 8.326, "b": 7.174, "c": 5.629, "beta": 93.19}, "sites": [["Pb", "2a", 0, 0, 0], ["Pb", "2a", 0.487, 0, 0.9753], ["Bi", "4b", 0.2198, 0.2492, 0.5187], ["O", "2a", 0.1986, 0, 0.2924], ["O", "2a", 0.2489, 0, 0.7765], ["O", "2a", 0.7395, 0, 0.8836], ["O", "4b", 0.4803, 0.2325, 0.2192], ["O", "4b", 0.4922, 0.2642, 0.7223]]}}, "notes_on_the_results": {"notes": ["Through its 7 O, Pb1 shares edges with 2 Pb and 6 Bi, and corners with 2 Pb and 2 Bi. Through its 6 O, Pb2 shares edges with 2 Pb and 4 Bi, and corners with 2 Pb (Pb–O–Pb 115 to 155°) and 4 Bi. Through its 7 O, Bi shares edges with 5 Pb and 3 Bi, and corners with 3 Pb and 1 Bi.", "The crystal lies 65 meV per atom above another structure of this formula, one built by analogy with a form of Bi₂Hf₂O₇, in space group Fdd2. That structure has a formation energy of −1.130 eV per atom and 15.3 Å³ per atom, and is listed with 22 atoms in its primitive cell. On its own mesh of k-points, that structure's gap is 1.9 eV in r²SCAN.", "No moments survive from a start with parallel spins.", "The band gap is direct, at the zone-boundary point k = (0, 0, 0.5). Here k is in the reciprocal axes of the conventional cell.", "Spin–orbit coupling changes the gap by at most a third, and on average narrows the direct gaps by under a third of the least one, so the bands are taken not to be inverted by it."]}, "run_times": {"relaxation_and_ground_state": ["The learned potential PET-MAD, first guess at the structure, which DFT may not use (11 atoms): 14 s on 4 vCPUs (AMD EPYC).", "r²SCAN single point, 3 runs (11 atoms): from 6 s (36 k-points) to 21 s (60 k-points, spin-polarised) on 4 vCPUs (Intel Xeon), summing to 46 s.", "r²SCAN relaxation (11 atoms, 120 k-points, 8 steps): 14 s on 16 vCPUs (Intel Xeon).", "r²SCAN single point with band energies (11 atoms, 72 k-points, bands at 129 k-points): 15 s on 16 vCPUs (Intel Xeon).", "r²SCAN single point with band energies (11 atoms, 72 k-points, bands at 17 k-points): 11 s on 4 vCPUs (Intel Xeon).", "r²SCAN+SOC single point with band energies, 2 runs (11 atoms, 36 k-points): 5 s (with a search for the band edges over many further k-points) and 7 s (bands at 10 k-points) on 16 vCPUs.", "Together these used 16 vCPU-minutes."]}}